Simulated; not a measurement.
{"formula": "MgCoNiAl", "space_group": "F-43m", "property": "relaxed structure and formation energy", "method": {"name": "r²SCAN", "program": "dft", "known_error": "On magnetic metals in our tests, it missed measured formation enthalpies by 0.08 eV per atom and volumes by 2% on average. Its competing phases and elements may have used any of our builds. Put on one zero, their energies agreed within 0.13 meV per atom in nine of ten, but about one magnetic run in fifty ended in another state."}, "notes": ["A learned potential took the relaxation's first steps, and DFT finished it. No distortion of lower symmetry was looked for, except any that an order of spins or orbitals brings, so the crystal may be unstable against one.", "The hull is built from a list of measured and predicted phases of these elements, in the same method. Most of those were relaxed by a learned potential and then loosely by DFT, which in a few left the potential's cell as it was.", "In our tests the cohesive energies of 22 transition metals missed by 0.4 eV per atom on average, and a compound carries its elements' errors in proportion.", "The states at the Fermi level are averaged over about 0.1 eV.", "Our list of phases has no other structure of this formula, so none was compared.", "r²SCAN puts the magnetic metals Cr, Fe and Co too low in energy beside many of their compounds, so one that has been made can seem unstable, most of all where that element is among its competing phases. In our tests, the formation energies of CoSb, Co₂P, Zr₂Co, HfCo₂, FeGe, FeSi and Cr₃Si lay about 0.1 to 0.2 eV per atom above measured ones, but those of Pt's alloys with Cr or Fe (CrPt₃, FePt, FePt₃ and Fe₃Pt) lay about as far below.", "r²SCAN can give a metal moments that are too large, or that the real one lacks, and can choose the wrong order."], "structure": {"cell": {"a": 5.854}, "sites": [["Mg", "4a", 0, 0, 0], ["Co", "4c", 0.25, 0.25, 0.25], ["Ni", "4d", 0.75, 0.75, 0.75], ["Al", "4b", 0.5, 0.5, 0.5]], "relaxed_in": "r²SCAN", "before_relaxation": {"source": "a calculated one from the Open Quantum Materials Database", "space_group": "F-43m", "cell": {"a": 5.856}, "sites": [["Mg", "4a", 0, 0, 0], ["Co", "4c", 0.25, 0.25, 0.25], ["Ni", "4d", 0.75, 0.75, 0.75], ["Al", "4b", 0.5, 0.5, 0.5]]}}, "values": {"formation_energy_eV_per_atom": -0.281, "energy_above_hull_meV_per_atom": 83, "cohesive_energy_eV_per_atom": 3.95, "band_gap_eV": 0.0, "states_at_fermi_level_per_eV_per_atom": 0.28, "unenhanced_sommerfeld_coefficient_mJ_per_K2_per_mol_of_atoms": 0.67, "density_g_per_cm3": 5.59, "volume_Å3_per_atom": 12.54, "magnetic_order": "antiferromagnetic", "kind_of_order_is_decided_in_this_method": true, "net_moment_μB_per_formula_unit": 0.0, "dimensions_of_bonding": 3, "is_polar": false, "nearest_neighbours_Å": {"Co–Al": 2.53, "Mg–Co": 2.53, "Mg–Ni": 2.53}, "neighbours": {"Mg": "4 Co at 2.53 Å, 4 Ni at 2.53 Å and 6 Al at 2.93 Å", "Co": "4 Al at 2.53 Å, 4 Mg at 2.53 Å and 6 Ni at 2.93 Å", "Ni": "4 Mg at 2.53 Å, 4 Al at 2.53 Å and 6 Co at 2.93 Å", "Al": "4 Co at 2.53 Å, 4 Ni at 2.53 Å and 6 Mg at 2.93 Å"}, "lowest_mixture_of_other_formulas": [{"formula": "Mg3Ni2Al", "space_group": "Fd-3m", "share_of_atoms": 0.5, "formation_energy_eV_per_atom": -0.319, "structure_is_by_analogy": true}, {"formula": "CoNiAl2", "space_group": "Fm-3m", "share_of_atoms": 0.333, "formation_energy_eV_per_atom": -0.613, "structure_is_by_analogy": true}, {"formula": "Co", "share_of_atoms": 0.167}], "energy_above_that_mixture_meV_per_atom": 83}, "notes_on_the_results": {"notes": ["The formation energy is relative to hcp Mg, ferromagnetic fcc Co (lower in r²SCAN than its usual form), ferromagnetic fcc Ni and fcc Al.", "Its electrons could fill whole bands, but these overlap the next by at least 1.64 eV."]}, "run_times": {"relaxation_and_ground_state": ["The learned potential PET-OMat, first guess at the structure, which DFT may not use (4 atoms): 7 s on 4 vCPUs (AMD EPYC).", "r²SCAN single point, 5 runs: from 7 s (4 atoms, 6×6×6 k-mesh, spin-polarised) to 26 s (8 atoms, 512 k-points, spin-polarised, light settings) on 4 vCPUs (Intel Xeon), summing to 70 s.", "r²SCAN single point, 3 runs (spin-polarised): from 21 s (8 atoms, 2,048 k-points) to 59 s (16 atoms, 1,024 k-points) on 16 vCPUs (Intel Xeon), summing to 1.8 min.", "r²SCAN relaxation (4 atoms, 9×9×9 k-mesh, spin-polarised, 5 steps): 16 s on 4 vCPUs (Intel Xeon).", "r²SCAN relaxation, 2 runs (spin-polarised): 17 s (4 atoms, 16×16×16 k-mesh, 4 steps) and 32 s (16 atoms, 200 k-points, 5 steps) on 16 vCPUs (Intel Xeon).", "r²SCAN single point with band energies (8 atoms, 2,048 k-points, bands at 207 k-points, spin-polarised): 53 s on 16 vCPUs (Intel Xeon).", "Together these used 62 vCPU-minutes."]}}